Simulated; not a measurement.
{"formula": "V4FeGaC2", "space_group": "P-6m2", "property": "relaxed structure and formation energy", "method": {"name": "r²SCAN", "program": "dft", "known_error": "On magnetic metals in our tests, it missed measured formation enthalpies by 0.08 eV per atom and volumes by 2% on average. Its competing phases and elements may have used any of our builds. Put on one zero, their energies agreed within 0.13 meV per atom in nine of ten, but about one magnetic run in fifty ended in another state."}, "notes": ["A learned potential took the relaxation's first steps, and DFT finished it. No distortion of lower symmetry was looked for, except any that an order of spins or orbitals brings, so the crystal may be unstable against one.", "The hull is built from a list of measured and predicted phases of these elements, in the same method. Most of those were relaxed by a learned potential and then loosely by DFT, which in a few left the potential's cell as it was.", "In our tests the cohesive energies of 22 transition metals missed by 0.4 eV per atom on average, and a compound carries its elements' errors in proportion.", "The states at the Fermi level are averaged over about 0.1 eV.", "A label such as V1 counts that element's sites, in the structure's order.", "Our list of phases has no other structure of this formula, so none was compared.", "r²SCAN puts the magnetic metals Cr, Fe and Co too low in energy beside many of their compounds, so one that has been made can seem unstable, most of all where that element is among its competing phases. In our tests, the formation energies of CoSb, Co₂P, Zr₂Co, HfCo₂, FeGe, FeSi and Cr₃Si lay about 0.1 to 0.2 eV per atom above measured ones, but those of Pt's alloys with Cr or Fe (CrPt₃, FePt, FePt₃ and Fe₃Pt) lay about as far below.", "r²SCAN can give a metal moments that are too large, or that the real one lacks, and can choose the wrong order."], "caution": "Some of these results are doubtful; see the notes after them.", "values": {"formation_energy_eV_per_atom": -0.427, "energy_above_hull_meV_per_atom": 86, "cohesive_energy_eV_per_atom": 5.6, "band_gap_eV": 0.0, "states_at_fermi_level_per_eV_per_atom": 0.47, "unenhanced_sommerfeld_coefficient_mJ_per_K2_per_mol_of_atoms": 1.1, "density_g_per_cm3": 6.38, "volume_Å3_per_atom": 11.5, "magnetic_order": "ferrimagnetic", "kind_of_order_is_decided_in_this_method": false, "net_moment_μB_per_formula_unit": 1.4, "dimensions_of_bonding": 3, "is_polar": false, "nearest_neighbours_Å": {"V–C": 2.01, "V–Fe": 2.62, "V–Ga": 2.68}, "neighbours": {"V1": "3 C at 2.01 Å, 3 Ga at 2.68 Å and 9 V (3 at 2.80 and 6 at 2.89 Å)", "V2": "3 C at 2.01 Å, 3 Fe at 2.62 Å and 9 V (3 at 2.80 and 6 at 2.89 Å)", "Fe": "6 V at 2.62 Å and 6 Fe at 2.89 Å [anticuboctahedron]", "Ga": "6 V at 2.68 Å and 6 Ga at 2.89 Å [anticuboctahedron]", "C": "6 V at 2.01 Å [CV₆ octahedron]"}, "lowest_mixture_of_other_formulas": [{"formula": "V2GaC", "space_group": "P6_3/mmc", "share_of_atoms": 0.5, "formation_energy_eV_per_atom": -0.586, "structure_is_from": "the Materials Project"}, {"formula": "V2C", "space_group": "Pnma", "share_of_atoms": 0.219, "formation_energy_eV_per_atom": -0.572, "structure_is_by_analogy": true}, {"formula": "VFe3", "space_group": "Immm", "share_of_atoms": 0.167, "formation_energy_eV_per_atom": -0.115, "structure_is_from": "our own calculations"}, {"formula": "V6C5", "space_group": "P3_112", "share_of_atoms": 0.115, "formation_energy_eV_per_atom": -0.662, "structure_is_from": "the Materials Project"}], "energy_above_that_mixture_meV_per_atom": 86}, "structure": {"cell": {"a": 2.885, "c": 12.764}, "sites": [["V", "2g", 0, 0, 0.3355], ["V", "2h", "1/3", "2/3", 0.1588], ["Fe", "1a", 0, 0, 0], ["Ga", "1d", "1/3", "2/3", 0.5], ["C", "2i", "2/3", "1/3", 0.2476]], "relaxed_in": "r²SCAN", "before_relaxation": {"source": "a calculated one from the Open Quantum Materials Database", "space_group": "P-6m2", "cell": {"a": 2.868, "c": 12.653}, "sites": [["V", "2g", 0, 0, 0.3315], ["V", "2h", "1/3", "2/3", 0.1507], ["Fe", "1a", 0, 0, 0], ["Ga", "1d", "1/3", "2/3", 0.5], ["C", "2i", "2/3", "1/3", 0.242]]}}, "notes_on_the_results": {"notes": ["Through its 3 C, each V shares edges with 3 V, and corners with 9 V (V–C–V 91 to 180°). That count leaves out Fe and Ga.", "The formation energy is relative to bcc V, ferromagnetic bcc Fe, α-Ga and graphite.", "The V₂C in the mixture lies 9 meV per atom below a measured form, which is in space group Pbcn (COD 1533881).", "The magnetic order is undecided, since the lowest states are too close to rank with confidence."]}, "run_times": {"relaxation_and_ground_state": ["The learned potential PET-OMat, first guess at the structure, which DFT may not use (8 atoms): 19 s on 4 vCPUs (AMD EPYC).", "r²SCAN single point (8 atoms, 128 k-points, spin-polarised): 34 s on 4 vCPUs (Intel Xeon).", "r²SCAN relaxation, 2 runs (spin-polarised): 8 s (8 atoms, 507 k-points, 5 steps) and 63 s (16 atoms, 216 k-points, 8 steps) on 16 vCPUs.", "r²SCAN single point, 9 runs: from 10 s (8 atoms, 432 k-points, light settings) to 45 s (8 atoms, 1,156 k-points, spin-polarised) on 4 vCPUs (Intel Xeon), summing to 3.3 min.", "r²SCAN single point, 7 runs (spin-polarised): from 9 s (16 atoms, 216 k-points, light settings) to 35 s (32 atoms, 108 k-points, light settings) on 16 vCPUs, summing to 2.1 min.", "r²SCAN single point with band energies (8 atoms, 1,156 k-points, bands at 244 k-points, spin-polarised): 26 s on 16 vCPUs (AMD EPYC).", "Together these used 77 vCPU-minutes."]}}